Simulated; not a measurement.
{"material": "A free film of rutile (P4₂/mnm) TiO2 with (001) faces, 10 layers of cations thick, with its lattice free, bare", "series": ["A free film of rutile (P4₂/mnm) TiO2 with (001) faces, 10 layers of cations thick, bare. What changes is the strain."], "method": "Plane-wave PAW DFT in VASP 6.6.1, with static nuclei and a 600 eV cutoff, on a neutral periodic film of Ti10O20 with 14 Å of vacuum and a dipole correction. It was cut from the crystal's r²SCAN+rVV10 structure (indexed on a cell of 4.584, 4.584 and 2.951 Å at 90.0°, 90.0° and 90.0°), with a face of 4.584 × 4.584 Å at 90.0°. Energies are on a 2×2 k-mesh that is shifted off Γ. Levels are on a 4×4 one with Γ, which can miss a band's edge, and so are HSE06's energies, as differences from r²SCAN+rVV10's. One-shot HSE06 is HSE06's energy and levels on r²SCAN+rVV10's orbitals, without self-consistency. There is no vibrational energy, substrate or electrode. It began as the film that was found at that lattice with the help of the learned potential PET-MAD, whose search is in its own record, and r²SCAN+rVV10 then relaxed its atoms and its face's cell, with steps from PET-MAD. Areas are those before that, and its bonds are compared with the crystal's with that strain undone. Every atom was free, with no symmetry. The other functionals' values are single points on that structure and on its crystal's. By our own marks, a film keeps its phase if at most a twentieth of its middle layers' bonds break, as few are new, and as vectors they lie within 0.35 Å of the crystal's on average. A bond that moves by over 1.2 Å counts as broken.", "known_errors": ["r²SCAN+rVV10's bare surface energies, as means over Wulff shapes, against 17 measured on oxides, nearly all by calorimetry on powders: 28% off on average (our mark is 25%), and 7 are too large in size; the changes between them are 79% off (mark 50%), and 37 of 49 go the right way. This missed our marks. The measurements disagree too: monoclinic ZrO2 has 3.45 J/m² by its heat of solution (Radha et al., 2009), and 1.93 by that of adsorbing water (Drazin and Castro, 2015).", "r²SCAN+rVV10's shifts of the outer atoms, against 18 from diffraction on TiO2, Al2O3, MgO and ZnO: 64% off on average (our mark is 40%), and 12 are too large in size; 16 of 18 have the right sign. This missed our marks.", "The crystals' ionisation energies in HSE06, one-shot or self-consistent, against 9 from photoemission on oxides and GaN: 7% off on average (our mark is 10%), and 3 are too large in size; the changes between them are 71% off (mark 50%), and 24 of 27 go the right way. This missed our marks.", "A search with twice the effort, from another seed, found a lower form, by over 0.02 J/m², in 0 of 40 bare films that keep their phase. The largest gain was 0.00 J/m², or 0% of their mean surface energy.", "The records give the forms so found, but a film with no such start may have missed as much.", "In PBEsol, Quantum ESPRESSO's energies for each area differ from VASP's by 1.1% on average, in 82 of our bare films.", "On average over the 83 of our bare TiO2 films that had both, one-shot HSE06 differs from self-consistent HSE06 by 1.2% in the energy for each area, -0.04 eV (-0.4%) in the ionisation energy and +0.40 eV (+10.1%) in the gap.", "All these functionals put the anatase, brookite and α-PbO₂-type crystals under rutile, but calorimetry has the first two 27 and 7 meV per cation over it (Ranade et al., 2002), so comparisons of TiO2's phases are biased against rutile."], "thickness_at_the_crystal's_density_nm": 1.48, "r²SCAN+rVV10_phase": "Of the 36 bonds that its middle has as cut, it has broken 0, and it has made 0 new. As vectors they lie 0.21 Å from the crystal's. The coordination there is 5.5. So it keeps its phase.", "energies": {"about": "The film's energy over that of its crystal, for the area of its two faces, so it's their mean.", "surface_energy_J_per_m2": {"r²SCAN+rVV10": 1.665, "r²SCAN": 1.437, "PBEsol": 1.311, "LDA": 1.567, "one-shot HSE06": 1.312, "spread_as_percent_of_the_main_value": 21}, "the_compound's_usual_phase": "rutile (P4₂/mnm)", "the_film's_energy_over_that_phase's_crystal_meV_per_cation": {"r²SCAN+rVV10": 436.7, "r²SCAN": 376.9, "PBEsol": 343.8, "LDA": 411.1, "one-shot HSE06": 344.2}}, "r²SCAN+rVV10_stress": {"principal_strains_percent": [-0.38, -0.47], "energy_gained_by_freeing_the_lattice_meV_per_cation": 1.1}, "levels_eV": {"the_top's_vacuum_over_the_bottom's": {"r²SCAN+rVV10": 0.0, "r²SCAN": 0.0, "PBEsol": 0.0, "LDA": 0.0}, "about_the_edges": "Against the vacuum beside each face. The film's own edges are its last filled and first empty levels, wherever in the film they lie. The crystal's edges are those of the bulk, placed by the mean potential at the middle layers' cations, so they leave out surface states and confinement.", "the_film's_own_edges": {"r²SCAN+rVV10": {"top": {"ionisation_energy": 6.28, "electron_affinity": 3.69}, "bottom": {"ionisation_energy": 6.32, "electron_affinity": 3.73}, "gap": 2.59}, "one-shot HSE06": {"top": {"ionisation_energy": 6.97, "electron_affinity": 2.81}, "bottom": {"ionisation_energy": 7.01, "electron_affinity": 2.86}, "gap": 4.15}}, "the_crystal's_edges": {"r²SCAN+rVV10": {"top": {"ionisation_energy": 5.96, "electron_affinity": 3.75}, "bottom": {"ionisation_energy": 6.0, "electron_affinity": 3.8}, "gap": 2.21}, "one-shot HSE06": {"top": {"ionisation_energy": 6.64, "electron_affinity": 2.83}, "bottom": {"ionisation_energy": 6.68, "electron_affinity": 2.87}, "gap": 3.81}}}, "r²SCAN+rVV10_structure": {"about": "Coordinations are Hoppe's effective ones, with their weighted bond lengths. An anion's charge is Bader's, with its hydrogens'. A face's anions are those down to 1.2 Å under its outer layer of cations.", "space_group_within_0.05_A": "P-42_1m", "its_cut_leaves_two_like_faces": true, "the_crystal": {"coordination": 6.0, "bond_A": 1.954, "bader_charge_e": 2.37, "anions": ["4 O on 3 cations at 1.95 Å, -1.18 e"]}, "layers_of_cations_from_the_top": {"coordination": [3.9, 4.8, 5.2, 5.4, 5.5, 5.5, 5.4, 5.2, 4.8, 3.9], "bond_A": [1.818, 1.922, 1.918, 1.933, 1.933, 1.933, 1.933, 1.918, 1.923, 1.819], "bader_charge_e": [2.22, 2.32, 2.33, 2.34, 2.35, 2.34, 2.35, 2.32, 2.32, 2.22]}, "spacings_between_them_A": [0.817, 2.063, 1.059, 1.884, 1.121, 1.884, 1.059, 2.062, 0.818], "their_changes_from_the_crystal's_percent": [-44.6, 39.8, -28.2, 27.7, -24.0, 27.7, -28.2, 39.8, -44.6], "each_face's_anions_and_any_foreign_ones_inside": {"top": ["2 O on 2 cations at 1.86 Å, -1.13 e"], "bottom": ["2 O on 2 cations at 1.86 Å, -1.13 e"]}, "cell_A": [[4.564, -0.002, 0.0], [-0.002, 4.564, 0.0], [0.0, 0.0, 27.5]], "fractional_positions": {"O": "0.2077 0.7802 0.7462; 0.7788 0.2090 0.7462; 0.2917 0.2930 0.6884; 0.6951 0.6963 0.6884; 0.7943 0.1937 0.6370; 0.1925 0.7956 0.6370; 0.2954 0.2967 0.5803; 0.6916 0.6928 0.5803; 0.1913 0.7970 0.5281; 0.7957 0.1925 0.5281; 0.2958 0.2971 0.4720; 0.6913 0.6925 0.4720; 0.7955 0.1928 0.4198; 0.1917 0.7967 0.4198; 0.2946 0.2957 0.3631; 0.6926 0.6937 0.3631; 0.1953 0.7930 0.3117; 0.7919 0.1964 0.3117; 0.2794 0.2805 0.2538; 0.7078 0.7089 0.2538", "Ti": "0.4933 0.4947 0.7322; 0.9933 0.9947 0.7025; 0.4935 0.4947 0.6275; 0.9936 0.9948 0.5890; 0.4937 0.4949 0.5204; 0.9936 0.9949 0.4797; 0.4936 0.4948 0.4112; 0.9936 0.9948 0.3726; 0.4937 0.4948 0.2977; 0.9937 0.9947 0.2679"}}, "run_times": ["a crystal's r²SCAN+rVV10 relaxation in VASP, with steps from PET-MAD, 2 runs (6 atoms): 218 to 370 s each on 8 vCPUs (AMD EPYC, Intel Xeon).", "a search of the faces with the learned potential PET-MAD, 2 runs (30 atoms): 91 to 234 s each on 16 vCPUs (Intel Xeon).", "a film's r²SCAN+rVV10 relaxation in VASP, with steps from PET-MAD, 2 runs (30 atoms): 398 to 431 s each on 16 vCPUs (AMD EPYC).", "a film's single points in VASP, in r²SCAN+rVV10, r²SCAN, PBEsol and the LDA, with Bader's charges by critic2 (30 atoms): 701 s on 16 vCPUs (AMD EPYC).", "a film's one-shot HSE06 single point in VASP, after one in r²SCAN+rVV10 (30 atoms): 840 s on 16 vCPUs (AMD EPYC).", "a crystal's single points in VASP, in r²SCAN+rVV10, r²SCAN, PBEsol and the LDA, with Bader's charges by critic2, 2 runs (6 atoms): 127 to 170 s each on 8 vCPUs (AMD EPYC).", "a crystal's one-shot HSE06 single point in VASP, after one in r²SCAN+rVV10 (6 atoms): 351 s on 8 vCPUs (AMD EPYC).", "a crystal's r²SCAN+rVV10 relaxation in VASP, with steps from PET-MAD, 2 runs (12 to 24 atoms): 394 to 976 s each on 16 vCPUs (AMD EPYC, Intel Xeon)."]}